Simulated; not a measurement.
{"formula": "Tl2CS3", "space_group": "C2/c", "property": "lattice thermal conductivity", "of": {"temperature_K": 600}, "method": {"name": "the phonons' Boltzmann equation with three-phonon, four-phonon and isotope scattering, and wave-like tunnelling between branches, on forces from r²SCAN+rVV10", "program": "The DFT code, phono3py 4.13 and FourPhonon 1.3, with our own scripts for the force constants", "known_error": "In our tests near 300 K, some in PBEsol, crystals that were too anharmonic for this method or had imaginary modes came out at 0.3 to 4 times the measured value."}, "notes": ["The crystal is taken as perfectly ordered, and any mixing of its elements on one kind of site, as in a solid solution, would usually lower the conductivity, and greatly if their masses differ widely.", "Wavevectors q are in the reciprocal axes of the conventional cell.", "The vibrations are calculated without spin–orbit coupling, which can shift them with such heavy atoms.", "The remaining notes are on the crystal's structure and ground state.", "The gap in r²SCAN+rVV10 is typically 20 to 30% too narrow, by our tests."], "caution": "Some of these results are doubtful; see the notes after them.", "structure": {"cell": {"a": 11.365, "b": 6.227, "c": 9.114, "beta": 118.24}, "sites": [["Tl", "8f", 0.1614, 0.1761, 0.13], ["C", "4e", 0, 0.5456, 0.25], ["S", "4e", 0, 0.8219, 0.25], ["S", "8f", 0.1127, 0.4064, 0.4213]], "relaxed_in": "r²SCAN+rVV10", "starting_structure": "a calculated one from the Materials Project"}, "values": {"conductivity_W_per_m_K": null}, "ground_state": {"method": "r²SCAN+rVV10", "program": "dft", "energy_above_hull_meV_per_atom": 90, "magnetic_order": "none"}, "notes_on_the_results": {"notes": ["The conductivity isn't settled, since at 600 K the calculated widths of its phonons are on average 29.1% of their frequencies, counting none as over 100%, and we trust this perturbation theory only up to 8%. Without four-phonon scattering, whose calculated rates are unsure once they are so high, the mean width would be 12.0%. The fitted force constants give no imaginary phonon.", "The solution itself came to 0.28 W/(m K), as a mean over directions. That and the figures below may be far off, and count as no values. In our tests, crystals that were too anharmonic mostly came out at 0.4 to 0.9 times their measured conductivities, but CuI at 4 times. The force constants were fitted to the forces in 118 randomly displaced supercells, with Born charges found by perturbation theory with r²SCAN.", "By direction, the solution came to 0.21 W/(m K) along a, 0.31 along b and 0.28 along c, and its principal values are 0.20, 0.31 and 0.34. The lowest lies 15° from a.", "The heat capacity is 1.65 MJ/(m³ K). In displacements as large as classical thermal motion's, the cubic forces are 25% of the harmonic ones. The strongest bonds set that figure, which says little of a loosely held atom. Over all the modes, most of which carry little heat, the phonons' widths are on average 29.1% of their frequencies, and would be 12.0% without four-phonon scattering. Four-phonon collisions make 42% of the scattering of those that carry the heat.", "Half of the heat is carried by phonons below 17 cm⁻¹, and nine tenths below 100, in a spectrum that reaches 911 and whose widest gap runs from 513 to 884. Half is carried by free paths of over 3.3 nm, in modes that hold 0.49% of the heat capacity. Half is carried by phonons that are faster than 1.1 km/s, and half by those that live longer than 2.4 ps. These medians follow whichever modes still carry the heat, so more scattering can raise them.", "By frequency, in steps of 20 cm⁻¹ from zero, the shares of the heat are 60, 20, 7, 1, 3, 2, 3 and 1%, with 4% above 160. By branch, counted from the lowest at each wavevector, the first 6 carry 21, 27, 23, 3, 3 and 2%, and the other 30 together 21%.", "These are the 8 modes with the largest shares of the heat on this mesh of 770 wavevectors, each with its number of equivalent wavevectors, its frequency, speed and lifetime, and their joint share: branch 2 at q = (0, 0, 1/7), ×2, 6 cm⁻¹, 1.3 km/s, 23 ps, 3.5%; branch 3 at q = (0, 1/11, 0), ×2, 10 cm⁻¹, 1.9 km/s, 12 ps, 3.5%; branch 3 at q = (0, 0, 1/7), ×2, 14 cm⁻¹, 2.3 km/s, 6.5 ps, 3.2%; branch 3 at q = (0, 1/11, 1/7), ×4, 16 cm⁻¹, 2.0 km/s, 5.0 ps, 3.2%; branch 2 at q = (1/5, 1/11, −1/7), ×4, 11 cm⁻¹, 1.3 km/s, 9.3 ps, 2.4%; branch 2 at q = (0, 1/11, 0), ×2, 7 cm⁻¹, 1.5 km/s, 11 ps, 1.9%; branch 2 at q = (0, 1/11, 1/7), ×4, 9 cm⁻¹, 1.2 km/s, 8.2 ps, 1.9%; branch 1 at q = (0, 1/11, 1/7), ×4, 9 cm⁻¹, 1.5 km/s, 5.7 ps, 1.9%. The modes nearest Γ also stand for the longer waves that the mesh misses, so their shares, and those of the lowest frequencies, depend on the mesh. The four-phonon rates are sampled at random, so the lifetime and share of a mode that is scattered mostly that way can be far off.", "It would be 30% higher without four-phonon scattering, the same with one isotope of each element, and the same by relaxation times. Tunnelling between modes gives 74% of it, or 0.21 W/(m K), which is left out of the shares of the heat above. Our own correction for the longest sound waves, which phono3py's mesh samples poorly, gives 4% of the conductivity. In grains of 100 nm, whose walls scatter every phonon, it is 0.28 W/(m K), or 100% as much. That includes 0.21 W/(m K) of tunnelling, which was calculated again with the walls' scattering added to the modes' widths. Of the heat in those grains, tunnelling aside, half is carried below 18 cm⁻¹ and nine tenths below 106, and the lowest three branches carry 69%. With tunnelling, the conductivity within such a grain is 0.20 W/(m K) along a, 0.30 along b and 0.27 along c. Tunnelling isn't calculated again for the mean values without four-phonon scattering and with one isotope of each element, but is held at 0.21 W/(m K).", "By the fitted force constants, the lowest optical mode at Γ is 31 cm⁻¹, with 94% of its kinetic energy on Tl; and the lowest mode of the waves that double the cell, at q = (0, 0, 1/2), is 17 cm⁻¹, with 89% of its kinetic energy on Tl. Under 40 cm⁻¹ the fit can be off by tens of cm⁻¹, and can hide a weak instability. A mode can be low because its atoms are heavy, so these shares needn't show which atom is held most loosely.", "At 600 K its phonons are strongly damped. Heat then also shifts their frequencies, which is left out, and can change the value by a third or more. The widths and the four-phonon share may be too high, and the conductivity too low, since the crystal has stiff bonds, with phonons up to 911 cm⁻¹, and where such bonds swing, as in a molecular ion, this method can overstate four-phonon scattering.", "A separate calculation of its harmonic spectrum, by frozen waves, found no imaginary mode at its own wavevectors."]}, "run_times": {"this_property": ["Drawing of randomly displaced supercells: 2 s on 4 vCPUs (Intel Xeon).", "r²SCAN+rVV10 single point, 122 runs: from 6 s (36 atoms, 2×2×2 k-mesh) to 27 s (60 atoms, 2×2×2 k-mesh) on 16 vCPUs, summing to 21 min.", "r²SCAN DFPT permittivity and Born charges with their ground state (12 atoms, 60 k-points, further k-points of its own for the field's response): 17 s on 16 vCPUs (AMD EPYC).", "phono3py and FourPhonon, phonon Boltzmann transport with three-phonon scattering and randomly sampled four-phonon processes, after a fit of force constants to given forces (12 atoms, 770 three-phonon q-points): 6.6 min on 16 vCPUs (AMD EPYC).", "Together these used 7.4 vCPU-hours."]}}